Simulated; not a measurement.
{"formula": "Ti4AgIn3", "space_group": "I4/mmm", "property": "electric field gradients and quadrupole couplings", "method": {"name": "r²SCAN", "program": "dft", "known_error": "In our tests on 74 crystals, none a known magnet or with a U, 83 quadrupole couplings lay typically 10% from the measured ones, but small ones can be far off, and in four salts with nearly degenerate d orbitals Fe's Mössbauer splittings were mostly 1.6 to 3 times too large."}, "notes": ["The gradients are for atoms at rest. Vzz is the tensor's principal value of largest size. A coupling is the size of eQVzz/h, for the isotope's tabulated quadrupole moment Q (Stone, IAEA, INDC(NDS)-0833, 2021). A site's number counts its element's sites in the structure's order.", "Spin–orbit coupling is left out, which can move the gradients at and beside In. In our tests it moved some heavy elements' by next to nothing, and Bi's in Bi₂Se₃ by over half.", "The gradients are those of the magnetic state, whose order, uneven filling of the orbitals or slight distortion can give a site a gradient or an asymmetry that the structure's symmetry forbids. Where it makes a site's atoms differ, the largest is given. An NQR line leaves out the hyperfine field of that order, which would split it.", "The remaining notes are on the crystal's structure and ground state.", "r²SCAN can give a metal moments that are too large, or that the real one lacks, and can choose the wrong order."], "caution": "Some of these results are doubtful; see the notes after them.", "values": {"sites": {"Ti": {"Vzz_1e21_V_per_m2": -0.99, "asymmetry": 0.88, "isotope": "49Ti", "quadrupole_coupling_size_MHz": 5.93, "highest_NQR_line_MHz": 1.17}, "Ag": {"Vzz_1e21_V_per_m2": -9.2, "asymmetry": 0.0}, "In1": {"Vzz_1e21_V_per_m2": -11.9, "asymmetry": 0.0, "Vzz_axis": "along c", "isotope": "115In", "quadrupole_coupling_size_MHz": 223, "highest_NQR_line_MHz": 37.1}, "In2": {"Vzz_1e21_V_per_m2": -14.1, "asymmetry": 0.0, "Vzz_axis": "along c", "isotope": "115In", "quadrupole_coupling_size_MHz": 264, "highest_NQR_line_MHz": 44.0}}}, "structure": {"cell": {"a": 4.162, "c": 17.341}, "sites": [["Ti", "8g", 0, 0.5, 0.1224], ["Ag", "2a", 0, 0, 0], ["In", "2b", 0, 0, 0.5], ["In", "4e", 0, 0, 0.2498]], "relaxed_in": "r²SCAN", "starting_structure": "a calculated one from the Alexandria database"}, "ground_state": {"method": "r²SCAN", "program": "dft", "energy_above_hull_meV_per_atom": 0, "magnetic_order": "antiferromagnetic"}, "notes_on_the_results": {"notes": ["By Löwdin's projections, In1's p orbital along the axis of Vzz holds 1.03 electrons, and the two across it 0.91 each on average; In2's p orbital along the axis of Vzz holds 1.08 electrons, and the two across it 0.76 each on average. These counts move charge from anions to cations, so they compare only between sites with like neighbours, and to about 0.03 electron. In our tests such counts followed large changes of a gradient, but not always those of about 10%.", "At Ti and Ag, a coarser mesh of k-points may change the gradient by up to a quarter, or by 0.04 × 10²¹ V/m² where it is small.", "Where the asymmetry is near 1, Vzz's sign and axis say little."]}, "run_times": {"this_property": ["r²SCAN single point with electric field gradients, 6 runs (8 atoms, spin-polarised): from 57 s (1,600 k-points) to 2.7 min (2,700 k-points) on 16 vCPUs (AMD EPYC), summing to 10 min.", "r²SCAN single point, 2 runs (8 atoms, 576 k-points, spin-polarised): 2.1 to 4.1 min each on 4 vCPUs.", "Together these used 3.1 vCPU-hours."]}}